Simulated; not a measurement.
{"formula": "C14H10ClN3O3S", "space_group": "P-1", "property": "spin–orbit splittings at the band edges", "method": {"name": "r²SCAN with spin–orbit coupling", "program": "dft", "known_error": "In our tests on 11 semiconductors with no atom heavier than tellurium, r²SCAN's split-off energies were typically 5% under the measured ones (in Carrier and Wei, arXiv:cond-mat/0403409), while its gaps are usually too narrow, and its spin splittings have had only one test against measurement (Sakano et al., arXiv:1205.3005)."}, "notes": ["The bands, and so the gap, were made self-consistent with spin–orbit coupling, with no atom moved.", "The crystal has an inversion, which with time reversal keeps every level twofold, so no band's spins are split.", "Coordinates of k are in the reciprocal axes of the conventional cell.", "The remaining notes are on the crystal's structure and ground state.", "In a crystal of molecules, the gap in r²SCAN+rVV10 was typically 35 to 45% narrower than by G₀W₀ in our tests."], "structure": {"cell": {"a": 5.755, "b": 9.844, "c": 12.729, "alpha": 89.41, "beta": 97.38, "gamma": 103.77}, "sites": [["C", "2i", 0.0218, 0.1232, 0.1367], ["C", "2i", 0.0486, 0.2126, 0.7675], ["C", "2i", 0.0596, 0.3026, 0.8525], ["C", "2i", 0.0714, 0.2576, 0.2995], ["C", "2i", 0.101, 0.6127, 0.1449], ["C", "2i", 0.1268, 0.6902, 0.7404], ["C", "2i", 0.1436, 0.1631, 0.2369], ["C", "2i", 0.1305, 0.793, 0.3168], ["C", "2i", 0.1754, 0.8238, 0.9016], ["C", "2i", 0.2059, 0.2956, 0.407], ["C", "2i", 0.2505, 0.7301, 0.8404], ["C", "2i", 0.2803, 0.6193, 0.2298], ["C", "2i", 0.2959, 0.7102, 0.3149], ["C", "2i", 0.3696, 0.1676, 0.5585], ["H", "2i", 0.0808, 0.0502, 0.0893], ["H", "2i", 0.0889, 0.5442, 0.0778], ["H", "2i", 0.1077, 0.0882, 0.4381], ["H", "2i", 0.143, 0.86, 0.3853], ["H", "2i", 0.1793, 0.1498, 0.7674], ["H", "2i", 0.2964, 0.1211, 0.2677], ["H", "2i", 0.2749, 0.8549, 0.9791], ["H", "2i", 0.4053, 0.6897, 0.8702], ["H", "2i", 0.4088, 0.5547, 0.23], ["H", "2i", 0.4899, 0.6223, 0.4369], ["O", "2i", 0.275, 0.3969, 0.0113], ["O", "2i", 0.2914, 0.4149, 0.4412], ["O", "2i", 0.3657, 0.2182, 0.9439], ["N", "2i", 0.2291, 0.1785, 0.464], ["N", "2i", 0.2464, 0.3067, 0.9418], ["N", "2i", 0.4763, 0.7146, 0.402], ["S", "2i", 0.3314, 0.0107, 0.6149], ["Cl", "2i", 0.2338, 0.5828, 0.6611]], "relaxed_in": "r²SCAN+rVV10", "starting_structure": "a measured one from the Crystallography Open Database"}, "values": {"r²SCAN_gap_without_the_coupling_eV": 2.08, "r²SCAN_gap_with_the_coupling_eV": 2.08, "valence_top_at": "near k = (0.5, 0.04, −0.42)", "conduction_bottom_at": "zone-boundary point k = (0.5, 0, 0)", "valence_spin_splitting_meV": 0, "valence_spin_splitting_coefficient_α_eV_Å": 0, "conduction_spin_splitting_meV": 0, "conduction_spin_splitting_coefficient_α_eV_Å": 0}, "ground_state": {"method": "r²SCAN+rVV10", "program": "dft", "energy_above_hull_meV_per_atom": 353, "magnetic_order": "none"}, "notes_on_the_results": {"notes": ["Without the coupling, neither edge is a threefold level that lies clear of the other bands, so no split-off energy is given.", "The remaining notes are on the crystal's structure and ground state.", "Its volume ends 7% smaller than in the measured structure from which it began. The calculation leaves out thermal and zero-point expansion."]}, "run_times": {"this_property": ["r²SCAN single point, 2 runs (64 atoms): 22 s (16 k-points) and 60 s (72 k-points) on 16 vCPUs (Intel Xeon).", "r²SCAN single point with band energies, 3 runs (64 atoms, 16 k-points): from 35 s (bands at 66 k-points) to 53 s (bands at 88 k-points) on 16 vCPUs (Intel Xeon), summing to 2.2 min.", "r²SCAN+SOC single point with band energies (64 atoms, 16 k-points, with a search for the band edges over many further k-points): 52 s on 16 vCPUs (Intel Xeon).", "Together these used 71 vCPU-minutes."]}}